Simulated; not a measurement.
{"formula": "Ca3Se2S", "space_group": "P-3m1", "property": "electronic permittivity and Born charges", "method": {"name": "HSE06 perturbation theory, with the ions held, on the structure from r²SCAN+rVV10", "program": "dft", "known_error": "In our tests of HSE06 on 19 crystals without moments, the electronic permittivity was typically 2% from the measured one, and at worst 35% too low."}, "notes": ["The indices and the reflectance, at normal incidence, hold well below the gap and above the vibrations, and the polarisability is by Clausius and Mossotti's relation. A single permittivity is a mean over directions, and the single index and the reflectance follow from the mean electronic permittivity. The principal indices are listed lowest first, and the birefringence is their spread.", "Tensors have x along a and y in the plane of a and b, and a Born tensor is that of the atom at its site's listed position, with a row for each direction of the field. An element's sites are numbered in the structure's order.", "The structure's stability wasn't tested in HSE06.", "The remaining notes are on the crystal's structure and ground state.", "The gap in r²SCAN+rVV10 is typically 20 to 30% too narrow, by our tests."], "caution": "Some of these results are doubtful; see the notes after them.", "structure": {"cell": {"a": 4.122, "c": 10.1}, "sites": [["Ca", "1a", 0, 0, 0], ["Ca", "2d", "1/3", "2/3", 0.341], ["Se", "2d", "1/3", "2/3", 0.8296], ["S", "1b", 0, 0, 0.5]], "relaxed_in": "r²SCAN+rVV10", "starting_structure": "a calculated one from the Open Quantum Materials Database"}, "values": {"electronic_permittivity": 4.83, "refractive_index": 2.2, "principal_refractive_indices": [2.195, 2.2, 2.2], "birefringence": 0.005, "reflectance_below_the_gap": 0.14, "electronic_polarisability_Å3_per_formula_unit": 19.9, "electronic_permittivity_tensor": [[4.84, 0, 0], [0, 4.84, 0], [0, 0, 4.82]], "born_charges_e": [{"site": "Ca1", "mean": 2.27, "tensor": [[2.28, 0, 0], [0, 2.28, 0], [0, 0, 2.24]]}, {"site": "Ca2", "mean": 2.33, "tensor": [[2.32, 0, 0], [0, 2.32, 0], [0, 0, 2.35]]}, {"site": "Se", "mean": -2.26, "tensor": [[-2.27, 0, 0], [0, -2.27, 0], [0, 0, -2.25]]}, {"site": "S", "mean": -2.41, "tensor": [[-2.39, 0, 0], [0, -2.39, 0], [0, 0, -2.45]]}]}, "ground_state": {"method": "r²SCAN+rVV10", "program": "dft", "energy_above_hull_meV_per_atom": 6, "magnetic_order": "none"}, "notes_on_the_results": {"notes": ["Those differ slightly, which adds to the error of any difference between the runs, and can by itself fail a check.", "The field's first k-mesh was too coarse, so HSE06's response is from a finer one."]}, "run_times": {"this_property": ["HSE06 single point (6 atoms, 36 k-points): 4 s on 16 vCPUs (AMD EPYC).", "HSE06 DFPT permittivity and Born charges with their ground state (6 atoms, 36 k-points): 86 s on 16 vCPUs (AMD EPYC).", "HSE06 DFPT permittivity and Born charges with their ground state (6 atoms, 72 k-points, further k-points of its own for the field's response): 1.8 min on 16 vCPUs (Intel Xeon).", "Together these used 53 vCPU-minutes."]}}